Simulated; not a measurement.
{"material": "amorphous SiO₂/largely crystalline HfO₂ with an oxide layer of 75% Sm and 25% Ga", "family": "dipole layers between amorphous silica and largely crystalline hafnia", "design": {"dopant": "Sm", "codopant": "Ga", "share": 25}, "added_cations_1e14_per_cm2": {"Ga": 1.81, "Sm": 5.44}, "method": "Learned potentials made this structure. NEP89 quenched the two films, and PET-MAD relaxed them, and then, with every mass set to 25 u, melted the middle of the stack at 5000 K, held it at 3200 K for 4.5 ps, cooled it to 1400 K in 9 ps and then to 100 K, and relaxed it. r²SCAN in our DFT code at 500 eV (PAW, Γ point, dipole correction) then relaxed it for up to 12 steps, towards 0.12 eV/Å. Atoms tagged 0 stayed where the potentials put them, and those tagged 2 moved as one body. The undoped stacks' and crystalline oxides' values were calculated beforehand in our DFT code, with the same PAW files. A threshold shift is the vacuum step of a blank, which is the same stack with a layer of HfO₂, less this stack's. The learned potential is poor for open 4f shells, so it melted Y in place of Sm, and only the DFT relaxation tells the two apart. There Sm is trivalent, with its 4f electrons held in the core, so their levels are left out of the gap.", "check_against_measurements": "This method missed its check: for six elements, differences between mean shifts were 0.32 V off, where 0.25 was allowed and predicting no change gives 0.44. That supports a large change's direction, and not its size. The other quantities are unchecked. No measured shift was compared for Ga. No measured shift was compared for Sm.", "limits": "There is no silicon channel, gate metal or fixed charge, and the layer was put at the interface by hand. The potentials have no explicit long-range electrostatics. PET-MAD's energies favour large dipoles more than r²SCAN's do, so it probably exaggerates differences between layers. The slab's free faces can set its gap. The melt's height is fixed by an assumed volume for each oxide, which the added thickness mostly repeats.", "note": "This is one small glass. Its step scatters from glass to glass by 0.6 to 1.2 V, depending on the layer, so only the mean of many is a prediction. A state's shares are as our DFT code divides it among the atoms, and another division would give other shares.", "caution": "Some of these results are doubtful; see the notes after them.", "zero_of_the_shifts": "The blank only adds HfO₂ to HfO₂, which should shift nothing, yet its vacuum step lies 0.26 ± 0.05 V from that of the stack with no layer, for an unknown cause. So the zero of these shifts is unsure by about that much, and those from the blank were mostly more negative than the measured ones.", "threshold_shift_of_all_cells_V": {"mean": -0.354, "standard_error": 0.072, "cells": 126, "mean_from_the_stack_with_no_layer": -0.102}, "r2SCAN": {"vacuum_step_hafnia_less_silica_eV": -0.877, "slab_gap_eV": 3.743, "highest_filled_state_shares": {"O": 0.93, "Si": 0.0, "Hf": 0.03, "Sm": 0.02, "Ga": 0.02}, "lowest_empty_state_shares": {"O": 0.4, "Si": 0.0, "Hf": 0.6, "Sm": 0.0, "Ga": 0.0}, "threshold_shift_V": -0.54, "largest_force_left_eV_per_angstrom": 0.114, "dopants": {"Ga": {"effective_coordination_number": 3.97, "oxygen_bond_angstrom": 1.859, "share_of_its_oxygens_on_Si": 0.44, "share_of_its_oxygens_on_Hf": 0.44}, "Sm": {"effective_coordination_number": 5.1, "oxygen_bond_angstrom": 2.296, "share_of_its_oxygens_on_Si": 0.38, "share_of_its_oxygens_on_Hf": 0.57}}, "Si_O_Si_bridges": 43, "oxygens_on_one_Si": 10, "O_O_bonds": 0}, "structure_from_the_learned_potentials": {"cell_angstrom": [10.5, 10.5, 29.0], "elements": "O O O O O O Si O O O O O Si Si O O Si O O Si O O Si Si O O O Si O Si Si O O O O O Si O O O Si O O Si Si Si O Si Si Si Si Si O O Si Si O O O O O Si O O Si O O O O O O O Hf O Hf Hf O Hf Hf Hf O Hf O O O O O O O Hf Hf O Hf Hf O O O O Hf O O O Hf O O O O Hf O O O O O Hf O O O Hf Hf Hf O Hf O O O Hf Hf O O O O O O O O O O Hf Hf O O O Hf O Sm O O O O Ga Sm O Sm O Ga Sm Sm O O Sm O O O O", "tags": "11011101000011110100001111110101011001101010001011111001111110011000000121112121222212212121211121221121211211122111211112222122112212222121112211111111111111111111", "positions_angstrom": [[7.406, 4.005, 10.99], [0.359, 2.041, 11.854], [5.738, 10.232, 6.224], [1.593, 5.731, 16.116], [1.097, 4.42, 13.869], [4.349, 0.746, 10.702], [6.43, 6.566, 7.452], [1.763, 8.031, 11.897], [1.25, 0.537, 7.337], [0.655, 1.933, 5.217], [3.642, 8.702, 6.662], [6.142, 5.999, 8.974], [2.238, 5.251, 14.71], [5.011, 6.617, 9.991], [10.029, 1.38, 9.038], [3.195, 0.721, 12.924], [0.728, 7.141, 7.853], [2.232, 1.742, 9.398], [9.621, 7.134, 5.306], [8.644, 1.46, 8.191], [10.139, 5.967, 7.61], [3.02, 0.403, 5.544], [4.078, 3.824, 11.011], [7.291, 0.339, 12.112], [5.891, 0.628, 12.961], [7.032, 1.357, 10.872], [7.357, 9.241, 11.872], [1.767, 7.796, 13.488], [0.461, 9.756, 5.111], [4.548, 1.244, 12.24], [0.999, 1.764, 8.374], [10.133, 9.667, 18.712], [2.16, 6.698, 7.201], [0.846, 7.634, 9.455], [5.157, 3.181, 9.89], [4.944, 6.432, 6.738], [1.363, 0.512, 5.72], [7.605, 2.586, 8.786], [8.774, 0.656, 12.693], [7.773, 0.113, 7.965], [3.283, 0.482, 9.518], [8.379, 9.39, 5.795], [7.844, 6.6, 11.627], [7.14, 9.61, 6.852], [4.124, 10.233, 6.601], [3.674, 7.267, 7.373], [4.6, 2.901, 12.309], [10.28, 2.947, 6.201], [1.232, 8.804, 10.554], [6.778, 7.749, 12.148], [10.364, 0.589, 12.294], [6.752, 2.789, 10.131], [9.784, 4.802, 12.088], [0.056, 8.493, 7.258], [9.87, 8.713, 5.805], [2.268, 0.202, 14.134], [5.841, 3.325, 15.564], [0.143, 9.891, 11.168], [4.489, 5.406, 10.962], [0.345, 7.475, 14.186], [7.639, 4.848, 13.512], [9.252, 5.818, 6.254], [8.962, 2.128, 6.739], [5.524, 7.68, 11.092], [8.167, 5.026, 11.967], [9.746, 4.379, 5.61], [3.961, 7.389, 8.968], [6.796, 8.162, 7.515], [7.65, 5.815, 6.66], [4.055, 0.388, 8.095], [0.745, 3.134, 7.517], [2.426, 9.661, 9.871], [5.241, 6.657, 22.359], [8.713, 4.264, 19.672], [5.347, 0.25, 18.627], [8.775, 5.419, 17.82], [5.24, 2.773, 23.832], [6.915, 8.158, 19.798], [3.491, 4.069, 23.462], [1.519, 0.168, 18.586], [1.741, 2.774, 23.834], [6.992, 9.32, 23.46], [10.491, 0.29, 22.073], [6.991, 2.819, 21.878], [8.739, 4.241, 16.194], [5.243, 8.025, 23.83], [5.241, 10.466, 23.884], [3.735, 1.719, 18.154], [3.489, 2.818, 21.877], [1.752, 5.532, 18.303], [3.491, 9.32, 23.46], [5.454, 9.617, 16.782], [6.989, 4.069, 23.462], [10.461, 3.004, 19.644], [5.206, 9.334, 20.097], [6.881, 4.417, 17.936], [3.491, 0.291, 22.07], [8.455, 1.534, 16.183], [8.739, 6.656, 22.36], [10.494, 8.07, 21.873], [8.723, 1.732, 20.121], [8.756, 6.737, 16.049], [10.491, 9.317, 23.461], [1.775, 1.602, 20.176], [3.492, 5.542, 22.073], [1.706, 9.32, 20.098], [5.271, 1.628, 20.251], [1.74, 6.655, 22.357], [7.293, 9.877, 18.885], [0.084, 4.403, 18.077], [7.016, 6.998, 18.144], [8.741, 8.024, 23.831], [8.74, 10.466, 23.889], [7.017, 3.084, 19.724], [5.301, 6.446, 16.218], [0.035, 6.92, 18.108], [10.492, 2.817, 21.88], [8.691, 0.546, 17.844], [0.07, 8.059, 19.798], [3.546, 3.006, 19.715], [8.737, 7.241, 20.241], [5.242, 1.406, 22.359], [3.492, 8.069, 21.875], [1.741, 5.215, 23.885], [5.24, 5.215, 23.886], [5.249, 5.69, 18.268], [1.741, 1.406, 22.361], [8.742, 2.775, 23.834], [2.558, 9.045, 14.289], [5.222, 4.189, 19.818], [8.737, 5.215, 23.888], [6.99, 5.542, 22.072], [1.751, 6.782, 20.136], [6.994, 8.07, 21.874], [1.74, 8.024, 23.829], [6.993, 0.294, 22.072], [1.742, 10.465, 23.887], [3.465, 8.263, 19.816], [10.49, 4.069, 23.464], [3.481, 9.775, 18.427], [5.22, 6.83, 20.096], [1.826, 4.119, 19.805], [8.743, 1.407, 22.363], [10.489, 5.542, 22.074], [6.943, 8.121, 16.032], [2.782, 6.555, 13.849], [2.757, 0.966, 15.439], [6.399, 7.477, 13.718], [0.077, 1.612, 18.151], [7.393, 2.946, 16.428], [10.339, 8.305, 16.288], [0.706, 0.198, 13.668], [3.872, 2.692, 16.206], [3.542, 4.399, 17.856], [0.895, 3.74, 12.086], [5.574, 5.245, 14.438], [3.537, 8.649, 16.485], [2.467, 3.883, 11.126], [8.597, 9.468, 16.497], [9.585, 5.349, 14.534], [1.552, 9.436, 16.905], [6.804, 1.805, 18.113], [3.544, 4.338, 14.799], [3.434, 7.06, 18.127]]}, "structure_after_r2SCAN": {"cell_angstrom": [10.5, 10.5, 29.0], "elements": "O O O O O O Si O O O O O Si Si O O Si O O Si O O Si Si O O O Si O Si Si O O O O O Si O O O Si O O Si Si Si O Si Si Si Si Si O O Si Si O O O O O Si O O Si O O O O O O O Hf O Hf Hf O Hf Hf Hf O Hf O O O O O O O Hf Hf O Hf Hf O O O O Hf O O O Hf O O O O Hf O O O O O Hf O O O Hf Hf Hf O Hf O O O Hf Hf O O O O O O O O O O Hf Hf O O O Hf O Sm O O O O Ga Sm O Sm O Ga Sm Sm O O Sm O O O O", "tags": "11011101000011110100001111110101011001101010001011111001111110011000000121112121222212212121211121221121211211122111211112222122112212222121112211111111111111111111", "positions_angstrom": [[7.445, 4.101, 10.797], [0.457, 1.953, 11.767], [5.738, 10.232, 6.224], [1.705, 5.54, 15.94], [1.284, 4.299, 13.62], [4.41, 0.741, 10.624], [6.43, 6.566, 7.452], [1.958, 7.885, 11.738], [1.25, 0.537, 7.337], [0.655, 1.933, 5.217], [3.642, 8.702, 6.662], [6.142, 5.999, 8.974], [2.388, 5.063, 14.558], [5.023, 6.624, 9.984], [10.026, 1.385, 9.04], [3.235, 0.689, 12.817], [0.728, 7.141, 7.853], [2.23, 1.721, 9.392], [9.621, 7.134, 5.306], [8.644, 1.46, 8.191], [10.139, 5.967, 7.61], [3.02, 0.403, 5.544], [4.13, 3.822, 10.911], [7.358, 0.37, 12.039], [5.941, 0.629, 12.876], [7.106, 1.441, 10.843], [7.426, 9.283, 11.737], [1.94, 7.624, 13.318], [0.461, 9.756, 5.111], [4.592, 1.232, 12.159], [0.999, 1.764, 8.374], [10.329, 9.415, 18.538], [2.16, 6.698, 7.201], [0.848, 7.6, 9.434], [5.191, 3.198, 9.794], [4.944, 6.432, 6.738], [1.363, 0.512, 5.72], [7.592, 2.595, 8.697], [8.843, 0.646, 12.639], [7.773, 0.113, 7.965], [3.285, 0.472, 9.503], [8.379, 9.39, 5.795], [7.995, 6.653, 11.438], [7.14, 9.61, 6.852], [4.124, 10.233, 6.601], [3.674, 7.267, 7.373], [4.629, 2.893, 12.214], [10.28, 2.947, 6.201], [1.296, 8.741, 10.519], [6.911, 7.765, 12.002], [10.437, 0.527, 12.259], [6.783, 2.836, 10.049], [9.921, 4.76, 11.766], [0.056, 8.493, 7.258], [9.87, 8.713, 5.805], [2.353, 0.07, 14.023], [6.118, 3.154, 15.259], [0.206, 9.781, 11.184], [4.555, 5.406, 10.983], [0.502, 7.295, 13.951], [7.81, 4.817, 13.267], [9.252, 5.818, 6.254], [8.962, 2.128, 6.739], [5.596, 7.699, 11.027], [8.319, 5.067, 11.735], [9.746, 4.379, 5.61], [3.961, 7.389, 8.968], [6.796, 8.162, 7.515], [7.65, 5.815, 6.66], [4.055, 0.388, 8.095], [0.745, 3.134, 7.517], [2.448, 9.641, 9.828], [5.419, 6.352, 22.196], [8.857, 3.979, 19.504], [5.519, -0.026, 18.5], [8.952, 5.195, 17.686], [5.418, 2.468, 23.669], [7.098, 7.881, 19.642], [3.668, 3.764, 23.299], [1.757, -0.064, 18.451], [1.919, 2.469, 23.672], [7.17, 9.016, 23.297], [10.669, -0.014, 21.911], [7.168, 2.515, 21.715], [8.957, 4.027, 16.066], [5.421, 7.721, 23.667], [5.418, 10.161, 23.721], [3.813, 1.414, 18.062], [3.666, 2.514, 21.714], [1.925, 5.27, 18.171], [3.669, 9.015, 23.297], [5.606, 9.533, 16.586], [7.166, 3.765, 23.299], [10.636, 2.746, 19.494], [5.403, 9.048, 19.964], [7.036, 4.154, 17.74], [3.669, -0.013, 21.907], [8.687, 1.38, 16.114], [8.916, 6.351, 22.197], [10.672, 7.765, 21.71], [8.876, 1.436, 19.916], [8.921, 6.528, 15.952], [10.669, 9.012, 23.298], [1.953, 1.339, 20.053], [3.67, 5.237, 21.91], [1.898, 9.048, 19.935], [5.445, 1.358, 20.099], [1.918, 6.351, 22.195], [7.468, 9.59, 18.696], [0.256, 4.158, 17.954], [7.159, 6.729, 17.99], [8.919, 7.72, 23.668], [8.918, 10.162, 23.726], [7.163, 2.806, 19.56], [5.416, 6.252, 16.052], [0.234, 6.669, 17.963], [10.669, 2.512, 21.717], [8.886, 0.338, 17.738], [0.253, 7.81, 19.637], [3.703, 2.741, 19.584], [8.921, 6.958, 20.06], [5.42, 1.102, 22.196], [3.67, 7.764, 21.712], [1.918, 4.91, 23.722], [5.418, 4.911, 23.724], [5.41, 5.434, 18.111], [1.918, 1.101, 22.199], [8.92, 2.47, 23.672], [2.663, 8.917, 14.084], [5.396, 3.918, 19.651], [8.915, 4.911, 23.725], [7.167, 5.237, 21.909], [1.921, 6.509, 19.983], [7.172, 7.766, 21.711], [1.918, 7.719, 23.666], [7.171, -0.011, 21.909], [1.919, 10.16, 23.724], [3.65, 7.978, 19.666], [10.668, 3.765, 23.301], [3.695, 9.472, 18.295], [5.401, 6.548, 19.936], [1.996, 3.856, 19.667], [8.92, 1.102, 22.2], [10.666, 5.237, 21.911], [7.125, 7.97, 15.856], [2.973, 6.407, 13.751], [2.891, 0.745, 15.341], [6.553, 7.439, 13.553], [0.288, 1.368, 18.027], [7.579, 2.766, 16.271], [10.556, 8.129, 16.122], [0.777, 0.128, 13.627], [4.168, 2.416, 16.075], [3.71, 4.131, 17.716], [0.977, 3.672, 11.859], [5.67, 5.108, 14.16], [3.75, 8.376, 16.261], [2.529, 3.872, 10.901], [8.799, 9.333, 16.317], [9.756, 5.164, 14.368], [1.789, 9.264, 16.762], [6.895, 1.557, 17.932], [3.657, 4.113, 14.688], [3.6, 6.77, 17.987]]}, "notes_on_the_results": {"known_limit": "Where our DFT code holds a lanthanide's 4f shell in the core, it uses pslibrary's PAW files with an added f projector. That projector was set by agreement with VASP, so a repeat in VASP isn't wholly independent. "}, "run_times": ["melt and quench of 2 cells with the learned potential PET-MAD, 64 runs (164 atoms): 3,313 to 5,301 s each on 4 vCPUs (AMD EPYC, Intel Xeon).", "r²SCAN relaxation in our DFT code, 128 runs (164 atoms): 157 to 1,051 s each on 16 vCPUs (AMD EPYC, Intel Xeon).", "HSE06 single point in our DFT code, 4 runs (164 atoms): 526 to 1,251 s each on 16 vCPUs (AMD EPYC, Intel Xeon)."]}